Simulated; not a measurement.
{"formula": "FrCuMgSe2", "space_group": "Cmme", "property": "refractive index and optical absorption", "method": {"name": "r²SCAN+rVV10 by independent particles, moved to HSE06's gap, without excitons, local fields, phonons or spin–orbit coupling", "program": "dft", "known_error": "In our tests on 54 crystals with direct gaps over 1.2 eV, it missed the refractive index measured below the gap by 3% on average, while Abbe numbers were about a quarter too high, and absorption near the edge was often only half the measured."}, "notes": ["The onsets share the error of HSE06's gap. In our tests on 80 compounds of Cu or Ag, HSE06 missed the measured gap by 0.35 eV on average, and was usually too narrow.", "Coordinates of k are in the reciprocal axes of the conventional cell.", "The remaining notes are on the crystal's structure and ground state.", "Nearly all the compounds of Fr from which the hull is built are copies of like elements' compounds, so a missing competing phase is likelier than usual.", "r²SCAN+rVV10 puts Cu's and Ag's filled d levels too high, so such a compound's gap is typically 0.6 to 1.1 eV too narrow, and can close."], "values": {"refractive_index_at_long_wavelengths": 2.13, "electronic_permittivity": 4.55, "refractive_index_at_589_nm": 2.22, "refractive_index_at_589_nm_by_polarisation": {"along a": 2.22, "along b": 2.2, "along c": 2.25}, "birefringence_at_long_wavelengths": 0.044, "birefringence_at_589_nm": 0.054, "abbe_number": 17, "onset_of_direct_absorption_at_1_per_μm_eV": 3.48, "onset_above_band_gap_eV": 0.22, "onset_of_direct_absorption_at_10_per_μm_eV": 4.24, "direct_absorption_at_589_nm_per_μm": 0, "efficiency_of_an_ideal_solar_cell_0.5_μm_thick_by_direct_absorption_percent": 1.6}, "structure": {"cell": {"a": 6.433, "b": 14.713, "c": 6.098}, "sites": [["Fr", "4g", 0, 0.25, 0.2301], ["Cu", "4c", 0, 0, 0], ["Mg", "4b", 0.25, 0, 0.5], ["Se", "8m", 0, 0.1027, 0.723]], "relaxed_in": "r²SCAN+rVV10", "starting_structure": "a guess, made by putting other elements into another crystal's structure, with its cell estimated from like compounds, by learned potentials and a fit to DFT's volumes"}, "ground_state": {"method": "r²SCAN+rVV10", "program": "dft", "energy_above_hull_meV_per_atom": 1, "magnetic_order": "none"}, "notes_on_the_results": {"notes": ["Every transition is moved up by 0.94 eV, which makes the least direct gap 3.26 eV, as in HSE06. That is also its band gap.", "The transition across r²SCAN+rVV10's least direct gap, at the zone-boundary point k = (0, 1, 0), is weak: its Kane energy 2|p|²/m is 0.61 eV, as a mean over polarisations (0.00 along a, 0.00 along b and 1.8 along c). The first transition at that point whose mean Kane energy is 1 eV or more lies 0.72 eV higher.", "Some polarisation reaches 1 per μm at 3.31 eV, and at 3.57 eV all of them do, a spread of 0.27 eV. By axis, it is first reached at 3.55 eV along a, 3.57 eV along b and 3.31 eV along c.", "Up to 10 eV, the mean ε₂, smoothed by 0.1 eV, has a peak of 7.0 at 6.6 eV."]}, "run_times": {"this_property": ["HSE06 single point with band energies (10 atoms, 36 k-points, bands at 2 k-points): 15 s on 32 vCPUs (Intel Xeon).", "r²SCAN+rVV10 single point with independent-particle optics, 2 runs (10 atoms, 75 k-points): 73 s (1 k-point for the optics, 19 empty bands) and 14 min (52 empty bands, k·p interpolation between the k-points) on 4 vCPUs (Intel Xeon).", "Together these used 70 vCPU-minutes."]}}